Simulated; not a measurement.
{"formula": "AgTaF6", "space_group": "P4_2/mcm", "property": "Seebeck coefficient against doping and temperature", "of": {"carriers": "holes"}, "method": {"name": "Boltzmann equation at a constant relaxation time, on HSE06's bands with spin–orbit coupling, as our own script fitted them to its levels and r²SCAN's", "program": "The DFT code and BoltzTraP2 26.3.1", "known_error": "In our only tests with gaps over 1 eV in r²SCAN, on three oxides and TiCoSb, whose gaps reach 2.2 eV, it fell short of all 14 measured coefficients, typically by a third. Our checks add no k-points between the lines that a note describes, so a value can occasionally be off by several times what they show, above all where many bands cross near an edge, as in a supercell."}, "notes": ["Each mass is that of one parabolic band with as many holes and the same conductivity or Seebeck coefficient.", "The values without an axis are for grains of all orientations side by side.", "While one sign of carrier conducts, the coefficient depends on how the relaxation time changes with energy, and not on its length. The second set of values has scattering in proportion to the density of states, which in doped crystals missed measurements by more, nearly always falling short, and sometimes had the wrong sign.", "Doping only moves the Fermi level in the static crystal's bands, which is crude at 10²¹ per cm³. Phonon drag and polarons are left out, and whether the crystal can be so doped or so heated isn't calculated.", "The remaining notes are on the crystal's structure and ground state.", "r²SCAN puts Cu's and Ag's filled d levels too high, so such a compound's gap is typically 1 to 2 eV too narrow, and can close.", "With spin–orbit coupling a gap in r²SCAN is usually too narrow, so it needn't be nearer the real one than the gap without."], "caution": "Some of these results are doubtful; see the notes after them.", "values": {"net_doping_per_cm3": [1e+18, 1e+19, 1e+20, 1e+21], "seebeck_coefficient_microvolt_per_K": {"300 K": [783, 585, 387, 188], "600 K": [828, 629, 431, 231], "900 K": [852, 654, 455, 255]}, "seebeck_coefficient_with_scattering_by_density_of_states_microvolt_per_K": {"300 K": [724, 526, 329, 144], "600 K": [807, 608, 410, 214], "900 K": [841, 643, 444, 246]}, "seebeck_coefficient_by_axis_microvolt_per_K": {"a": {"300 K": [782, 584, 386, 186], "600 K": [827, 628, 430, 230], "900 K": [851, 652, 454, 253]}, "c": {"300 K": [786, 587, 389, null], "600 K": [null, null, null, null], "900 K": [null, null, null, null]}}, "conductivity_over_relaxation_time_1e18_per_ohm_m_s": {"300 K": [0.0036, 0.036, 0.36, 3.2], "600 K": [0.0019, 0.019, 0.19, 1.7], "900 K": [0.0012, 0.012, 0.12, 1.1]}, "conductivity_over_relaxation_time_by_axis_1e18_per_ohm_m_s": {"a": {"300 K": [0.0038, 0.038, 0.37, 3.3], "600 K": [0.002, 0.02, 0.19, 1.8], "900 K": [0.0012, 0.012, 0.12, 1.2]}, "c": {"300 K": [0.0032, 0.032, 0.32, null], "600 K": [null, null, null, null], "900 K": [null, null, null, null]}}, "fermi_level_below_the_valence_band_top_eV": {"300 K": [-0.18, -0.12, -0.06, 0.0], "600 K": [-0.42, -0.3, -0.18, -0.06], "900 K": [-0.68, -0.5, -0.32, -0.14]}, "conductivity_mass_in_electron_masses": {"300 K": [7.8, 7.8, 7.9, 8.9], "600 K": [15, 15, 15, 16], "900 K": [24, 24, 24, 25]}, "seebeck_mass_in_electron_masses": {"300 K": [9.4, 9.4, 9.4, 8.6], "600 K": [6.7, 6.7, 6.6, 6.2], "900 K": [5.4, 5.4, 5.3, 5.1]}, "highest_power_factor_over_relaxation_time_1e10_W_per_m_K2_s": {"300 K": 11, "600 K": 9.2, "900 K": 7.3}, "doping_at_that_power_factor_per_cm3": {"300 K": 9e+20, "600 K": 1e+21, "900 K": 1e+21}, "seebeck_coefficient_at_that_power_factor_microvolt_per_K": {"300 K": 194, "600 K": 231, "900 K": 255}, "gap_of_these_bands_eV": 5.4}, "structure": {"cell": {"a": 5.009, "c": 9.374}, "sites": [["Ag", "2b", 0, 0, 0.25], ["Ta", "2c", 0.5, 0.5, 0], ["F", "4i", 0.2303, 0.2303, 0], ["F", "8o", 0.308, 0.308, 0.3574]], "relaxed_in": "r²SCAN", "starting_structure": "a measured one from the Crystallography Open Database"}, "ground_state": {"method": "r²SCAN", "program": "dft", "energy_above_hull_meV_per_atom": 0, "magnetic_order": "none"}, "notes_on_the_results": {"notes": ["The holes are so heavy that they may hop rather than move in bands, which the calculation assumes.", "The bands are r²SCAN's, corrected by a fit to HSE06's own levels at 36 k-points. Near the edges the fit misses a point that is left out of it by about 1 meV, on average.", "The bands have a gap of 5.40 eV, against a gap of 3.83 eV in r²SCAN with spin–orbit coupling.", "Within 0.3 eV of their top, the valence bands have maxima at M (one valley), at a point near k = (0.26, 0.26, 0.5) (4 valleys, 0.01 eV lower), at X (2 valleys, 0.01 eV lower), at Γ (one valley, 0.02 eV lower) and further off at other points. Here k is in the reciprocal axes of the conventional cell. Valleys with a barrier of under 15 meV between them count as one. Where two bands cross, the interpolation can make the crossing look like a valley.", "The sums count the calculated bands' states within 1.2 eV of the band edges, with BoltzTraP2's limit on the Fermi function's argument (fd._FD_XMAX) set to 60. For the second set, our script finds the mean squared velocity at each energy in bins of 0.005 meV, on up to eight randomly shifted k-meshes.", "BoltzTraP2 interpolated the bands from 119 k-points that symmetry leaves distinct, and misses further points near the edges by about 2 meV. The crystal's lattice planes lie up to 9.4 Å apart, so each k-point near a band edge was put on a line of 12 across the zone, at right angles to those planes. As a check, the sums were repeated with lines of half as many, and with a Fourier series that is smoother from one line to the next, each time with other random shifts. That changes the given tables of Seebeck coefficients and conductivities by 4% or less, with a coefficient's size taken as at least 86 μV/K and at most 500. Any that it changes by over 5%, or doesn't give, is null, as is an axis's coefficient wherever its conductivity is. So is any mass or power factor that rests on one, or itself changes by over 10%, or whose best doping isn't settled.", "The highest power factor is sought among the dopings of 10¹⁷ to 10²¹ per cm³ that give the coefficient the carriers' own sign, and leave the Fermi level within 0.5 eV of the gap. At 600 and 900 K it is still rising at one of those limits."]}, "run_times": {"this_property": ["r²SCAN+SOC single point with band energies, 5 runs (16 atoms, 75 k-points): from 11 s (bands at 4 k-points) to 1.8 min (bands at 92 k-points) on 16 vCPUs, summing to 2.6 min.", "Gaussian-process model of a hybrid's correction to the bands, 3 runs: 1 to 2 s each on 4 vCPUs (AMD EPYC), summing to 5 s.", "HSE06+SOC single point with band energies, 2 runs (16 atoms, 18 k-points, light settings): 1.9 min (bands at 12 k-points) and 3.0 min (bands at 18 k-points) on 16 vCPUs (AMD EPYC).", "BoltzTraP2, band interpolation and Boltzmann transport, 3 runs (16 atoms, 18 bands): from 14 s (67 irreducible k-points) to 25 s (119 irreducible k-points) on 4 vCPUs (AMD EPYC), summing to 61 s.", "BoltzTraP2, band interpolation and search for valleys (16 atoms, 18 bands, 33 irreducible k-points): 2 s on 4 vCPUs (AMD EPYC).", "Together these used 2.1 vCPU-hours."]}}